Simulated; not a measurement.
{"formula": "Tl2WBr6", "space_group": "I4/m", "property": "refractive index and optical absorption", "method": {"name": "r²SCAN+U+rVV10 by independent particles, moved to HSE06's gap, without excitons, local fields, phonons or spin–orbit coupling", "program": "dft", "known_error": "We have no test on magnets, and in our tests on 54 other crystals with direct gaps over 1.2 eV, it missed the refractive index measured below the gap by 3% on average."}, "notes": ["In a magnet one shift for all transitions is crude, and those within an ion's own shell, which colour many such crystals, are missing. With Tl, spin–orbit coupling could lower the edge by anything from almost nothing to about 1.2 eV, and no value from this spectrum is corrected for that. If p, d or f levels of Tl and W form a band edge, spin–orbit coupling mixes them, which can brighten a weak or forbidden transition, though not one that parity forbids, and can shrink the spread between polarisations.", "Spin–orbit coupling, which is left out, may change the gap and this spectrum.", "The onsets share the error of HSE06's gap. In our one test on a magnet of a 4d or 5d metal HSE06's gap was about 2 eV wider than the measured one, and in 44 magnetic insulators of 3d metals it missed by 0.7 eV on average.", "The remaining notes are on the crystal's structure and ground state.", "The magnetic orders were compared without spin–orbit coupling, which is strong on W, and can change which is lowest.", "r²SCAN+U+rVV10 can choose the wrong magnetic order, or give one to a crystal that really has none."], "caution": "Some of these results are doubtful; see the notes after them.", "structure": {"cell": {"a": 7.025, "c": 11.092}, "sites": [["Tl", "4d", 0, 0.5, 0.25], ["W", "2a", 0, 0, 0], ["Br", "4e", 0, 0, 0.2341], ["Br", "8h", 0.1999, 0.2994, 0]], "relaxed_in": "r²SCAN+U+rVV10 (U = 3 eV on W)", "starting_structure": "a calculated one, made by putting other elements into a structure from the Materials Project or the Crystallography Open Database and relaxing it with the learned potential PET-OMat"}, "values": {"refractive_index_at_long_wavelengths": 2.34, "electronic_permittivity": 5.49, "refractive_index_at_589_nm": 2.89, "refractive_index_at_589_nm_by_polarisation": {"across c": 3.14, "along c": 2.36}, "birefringence_at_long_wavelengths": 0.143, "birefringence_at_589_nm": 0.804, "abbe_number": null, "onset_of_direct_absorption_at_1_per_μm_eV": 1.87, "onset_above_band_gap_eV": 0.76, "onset_of_direct_absorption_at_10_per_μm_eV": 2.11, "direct_absorption_at_589_nm_per_μm": 9.9, "efficiency_of_an_ideal_solar_cell_0.5_μm_thick_by_direct_absorption_percent": 15.6}, "ground_state": {"method": "r²SCAN+U+rVV10", "program": "dft", "energy_above_hull_meV_per_atom": 0, "magnetic_order": "antiferromagnetic"}, "notes_on_the_results": {"notes": ["Every transition is moved down by 0.18 eV, which makes the least direct gap 1.26 eV, as in HSE06. The band gap in HSE06 is 1.11 eV, and without phonons nothing is absorbed between the two.", "The transition across r²SCAN+U+rVV10's least direct gap is forbidden or nearly so: its Kane energy 2|p|²/m is under 0.01 eV. The first transition at that point whose mean Kane energy is 1 eV or more lies 0.88 eV higher.", "Direct absorption that is under 1 per μm, but can still matter in a thick piece, begins at the least direct gap of 1.26 eV.", "Some polarisation reaches 1 per μm at 1.85 eV, and at 2.39 eV all of them do, a spread of 0.54 eV. By axis, it is first reached at 1.85 eV across c and 2.39 eV along c.", "Up to 8 eV, the mean ε₂, smoothed by 0.1 eV, has peaks of 2.7 at 2.2 eV, 1.9 at 3.4 eV and 7.5 at 5.3 eV.", "Light of 589 nm lies above the direct gap, so the index there is the real part of a complex one, which we haven't tested and which can change fast with the wavelength. The mean index doesn't rise from 656 nm to 486, where it is 2.71 and 2.22, so it has no Abbe number.", "Sunlight (AM1.5G) offers 44.1 mA/cm² above the band gap of 1.11 eV, of which a film 500 nm thick on a mirror, with no reflection at its front, absorbs 21.3 by direct transitions. With only the radiative loss of a perfect absorber with that gap, a film's efficiency would be 15.6%.", "The order of its spins splits polarisations that the given structure makes alike, so the spread of the onsets is unsure, and the birefringence may owe something to that order.", "The remaining notes are on the crystal's structure and ground state.", "The gap in r²SCAN+U+rVV10 may be too narrow, but a U on Mo or W can also open a gap in a crystal that is really a metal."]}, "run_times": {"this_property": ["HSE06 single point with band energies (18 atoms, 18 k-points, bands at 4 k-points, spin-polarised): 42 s on 16 vCPUs (Intel Xeon).", "HSE06 single point with band energies (18 atoms, 18 k-points, bands at 4 k-points, spin-polarised): 36 s on 32 vCPUs (Intel Xeon).", "PBEsol+U single point, 2 runs (18 atoms, 4 k-points, spin-polarised): 7 to 8 s each on 4 vCPUs (Intel Xeon).", "PBEsol+U search for the lowest filling of the orbitals (18 atoms, 4 k-points, spin-polarised, light settings): 59 s on 4 vCPUs (Intel Xeon).", "r²SCAN+U+rVV10 single point with independent-particle optics (18 atoms, 72 k-points, 36-point k-mesh for the optics, 188 bands, k·p interpolation between the k-points, spin-polarised): 83 s on 16 vCPUs (Intel Xeon).", "r²SCAN+U+rVV10 single point with independent-particle optics (18 atoms, 72 k-points, 1 k-point for the optics, 39 empty bands, spin-polarised): 31 s on 16 vCPUs (AMD EPYC).", "Together these used 66 vCPU-minutes."]}}